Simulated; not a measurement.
{"formula": "Ca3Au4In", "space_group": "R-3m", "property": "electric field gradients and quadrupole couplings", "method": {"name": "r²SCAN", "program": "dft", "known_error": "These runs use's own PAW data, which differ from the ground state's."}, "notes": ["The gradients are for atoms at rest. Vzz is the tensor's principal value of largest size. A coupling is the size of eQVzz/h, for the isotope's tabulated quadrupole moment Q (Stone, IAEA, INDC(NDS)-0833, 2021). A site's number counts its element's sites in the structure's order.", "Spin–orbit coupling is left out, which can move the gradients at and beside Au and In. In our tests it moved some heavy elements' by next to nothing, and Bi's in Bi₂Se₃ by over half."], "caution": "Some of these results are doubtful; see the notes after them.", "values": {"sites": {"Ca1": {"Vzz_1e21_V_per_m2": 0.0}, "Ca2": {"Vzz_1e21_V_per_m2": 0.55, "asymmetry": 0.0, "isotope": "43Ca", "quadrupole_coupling_size_MHz": 0.541, "highest_NQR_line_MHz": 0.116}, "Au1": {"Vzz_1e21_V_per_m2": 16.1, "asymmetry": 0.0, "Vzz_axis": "along c (towards a neighbouring Ca)", "isotope": "197Au", "quadrupole_coupling_size_MHz": 214, "highest_NQR_line_MHz": 107}, "Au2": {"Vzz_1e21_V_per_m2": -11.0, "asymmetry": 0.0, "Vzz_axis": "along c (along its bonds to Ca and In)", "isotope": "197Au", "quadrupole_coupling_size_MHz": 145, "highest_NQR_line_MHz": 72.4}, "In": {"Vzz_1e21_V_per_m2": 2.08, "asymmetry": 0.0, "isotope": "115In", "quadrupole_coupling_size_MHz": 38.8, "highest_NQR_line_MHz": 6.46}}}, "structure": {"cell": {"a": 5.034, "c": 24.601}, "sites": [["Ca", "3a", 0, 0, 0], ["Ca", "6c", 0, 0, 0.245], ["Au", "6c", 0, 0, 0.123], ["Au", "6c", 0, 0, 0.3742], ["In", "3b", 0, 0, 0.5]], "relaxed_in": "r²SCAN", "starting_structure": "a calculated one from the Alexandria database"}, "ground_state": {"method": "r²SCAN", "program": "dft", "energy_above_hull_meV_per_atom": 56, "magnetic_order": "none"}, "notes_on_the_results": {"notes": ["By Löwdin's projections in the DFT code, Au1's d orbitals hold 9.69 electrons, and dxy + dx²−y² − (dxz + dyz)/2 − dz² is 0.00, with z along the axis of Vzz; Au2's d orbitals hold 9.71 electrons, and dxy + dx²−y² − (dxz + dyz)/2 − dz² is +0.01, with z along the axis of Vzz. These counts move charge from anions to cations, so they compare only between sites with like neighbours, and to about 0.03 electron. A positive imbalance makes Vzz more positive, but uneven p orbitals, which aren't counted, often outweigh it.", "At Ca1, Vzz is under 0.005 in size, and is counted as zero.", "The gradient at Au1 and Au2 is less sure than the known error says. Those of linear gold(I) were 11 to 38% too small, and those of square-planar gold(III) up to 1.9 mm/s off, most of all where the measured one is near zero.", "At Ca2 and In, a coarser mesh of k-points may change the gradient by up to a quarter, or by 0.04 × 10²¹ V/m² where it is small."]}, "run_times": {"this_property": ["r²SCAN single point with electric field gradients (8 atoms, 2,048 k-points): 2.0 min on 4 vCPUs (Intel Xeon).", "r²SCAN single point with electric field gradients on a coarser k-mesh as a check (8 atoms, 1,323 k-points): 45 s on 4 vCPUs (Intel Xeon).", "r²SCAN single point (8 atoms, 500 k-points): 20 s on 4 vCPUs (AMD EPYC).", "Together these used 12 vCPU-minutes."]}}